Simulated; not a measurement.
{"formula": "EuCuScS3", "space_group": "Cmcm", "property": "effective masses", "method": {"name": "r²SCAN without spin–orbit coupling or phonons, as the bare bands' conductivity masses, averaged over each edge's carriers at 300 K", "program": "The DFT code and BoltzTraP2 26.3.1", "known_error": "We have no test on magnets or on bands as narrow as its holes', whose masses depend strongly on the functional, and whose real carriers often hop as small polarons."}, "notes": ["A carrier's mass is the harmonic mean over directions.", "The distance to the next band is the least at one k-point, among the states within 0.1 eV of the edge.", "Spin–orbit coupling on its heavy atoms can change the masses markedly.", "The moments are held in their order, which a real crystal may have lost at 300 K. Another order, even of nearly the same energy, can halve or double a heavy mass.", "Values are capped at 50 mₑ. A heavier mass is only rough, and the interpolation's noise can make it far too light.", "r²SCAN puts europium's filled 4f states too high, so the holes here may be theirs where a real crystal's aren't.", "Coordinates of k are in the reciprocal axes of the conventional cell.", "The remaining notes are on the crystal's structure and ground state.", "r²SCAN can make the volume of a compound of divalent Eu 5% too small.", "r²SCAN puts europium's filled 4f states too high, so the real gap may be much wider than r²SCAN's.", "r²SCAN can choose the wrong magnetic order, or give one to a crystal that really has none."], "caution": "Some of these results are doubtful; see the notes after them.", "structure": {"cell": {"a": 3.804, "b": 12.679, "c": 9.71}, "sites": [["Eu", "4c", 0, 0.2503, 0.25], ["Cu", "4c", 0, 0.5273, 0.25], ["Sc", "4a", 0, 0, 0], ["S", "4c", 0, 0.9239, 0.25], ["S", "8f", 0, 0.3653, 0.5607]], "relaxed_in": "r²SCAN", "starting_structure": "a calculated one from the Open Quantum Materials Database"}, "values": {"electron_mass_mₑ": 1.1, "electron_masses_by_direction_mₑ": {"along a": 0.64, "along c": 1.7, "along b": 1.9}, "electron_density_of_states_mass_mₑ": 1.3, "effective_density_of_conduction_states_at_300_K_per_cm3": 3.8e+19, "conduction_bottom_at": "zone-boundary point k = (0, 1, 0)", "distance_to_the_next_conduction_band_of_its_spin_eV": 0.21, "hole_mass_mₑ": "over 50", "hole_masses_by_direction_mₑ": {"along a": "over 50", "along b": "over 50", "along c": "over 50"}, "hole_density_of_states_mass_mₑ": 34, "effective_density_of_valence_states_at_300_K_per_cm3": 5e+21, "valence_top_at": "near k = (0.23, 0, 0.5)", "distance_to_the_next_valence_band_of_its_spin_eV": 0.0}, "ground_state": {"method": "r²SCAN", "program": "dft", "energy_above_hull_meV_per_atom": 0, "magnetic_order": "antiferromagnetic", "kind_of_order_is_decided_in_this_method": false}, "notes_on_the_results": {"notes": ["Holes, whose edge lies at a point near k = (0.23, 0, 0.5): 52 mₑ along a, 74 along b and 97 along c, with a harmonic mean of 69. Their density-of-states mass, with all bands and valleys, is 34.0 mₑ. At the edge's own wavevector, the next band of its spin lies 0.04 eV lower. Among the states within 0.1 eV of the edge, that vertical distance falls to zero.", "HSE06 puts the valence top at Γ, so the holes' masses may differ from these.", "The gap of these bands, 0.14 eV, is well under HSE06's, 1.40, so their edges may be other states than the real ones, or have other shapes.", "The remaining notes are on the crystal's structure and ground state.", "The magnetic order is undecided, since the lowest states are too close to rank with confidence."]}, "run_times": {"this_property": ["r²SCAN single point with band energies, 5 runs (12 atoms, 160 k-points, spin-polarised): from 30 s to 90 s (both of those: bands at 320 k-points) on 16 vCPUs, summing to 5.2 min.", "r²SCAN single point with band energies (12 atoms, 160 k-points, bands at 1 k-point, spin-polarised): 75 s on 4 vCPUs (Intel Xeon).", "BoltzTraP2, band interpolation and Boltzmann transport (12 atoms, 18 bands, 350 irreducible k-points): 10 s on 4 vCPUs (AMD EPYC).", "Together these used 89 vCPU-minutes."]}}